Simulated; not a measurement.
{"formula": "Sc3HfGeSi7", "space_group": "Pmm2", "property": "orbital make-up of the electronic states", "method": {"name": "r²SCAN, with Löwdin's projections of the states", "program": "our DFT code", "known_error": "In our tests on 61 crystals, our DFT code and VASP agreed within 0.05 eV on a centre and 1 point on a share nine times in ten, but another choice of orbitals often changes a share by 10 to 60% of itself, and typically moves a centre by 0.1 eV, or by 0.3 for an early metal's d and 0.7 for a metal's p."}, "notes": ["Our DFT code projects the states on free atoms' orbitals, made orthogonal by Löwdin's method, and our own script averages over energy, so counts and shares are approximate.", "A shell's centre is the mean energy of the middle 80% of its filled states, over all its element's atoms, and its marks are the means around their 10% and 90% points. Its count includes its share of the bonds, so a formally empty shell has one too.", "Energies are from the Fermi level, and states are counted down to −17 eV. A shell may have gaps between its marks, so its centre is a mean and needn't be a level. Weight in a distant band can pull a mark far out, and the centre too.", "Densities of states are of both spins, and are converged to about 5%, except beside narrow peaks and in dips. Those at the Fermi level are averaged over about 0.1 eV, so beside a steep edge they take in its tail.", "The rest of the states lies in shells that aren't named, such as most elements' outer s, or in no orbital, as between the atoms. Most metals' empty p shells aren't projected on, so their neighbours' counts and shares take in part of that weight.", "The d shell of Sc is wide enough to take in part of the neighbours' states, so its weight in the filled states and at the Fermi level can be too high.", "These states are calculated without spin–orbit coupling, which would split Hf 5d."], "structure": {"cell": {"a": 3.668, "b": 3.727, "c": 14.749}, "sites": [["Sc", "1a", 0, 0, 0], ["Sc", "1b", 0, 0.5, 0.4938], ["Sc", "1c", 0.5, 0, 0.7859], ["Hf", "1d", 0.5, 0.5, 0.2902], ["Ge", "1d", 0.5, 0.5, 0.943], ["Si", "1a", 0, 0, 0.3417], ["Si", "1a", 0, 0, 0.6395], ["Si", "1b", 0, 0.5, 0.1462], ["Si", "1b", 0, 0.5, 0.8364], ["Si", "1c", 0.5, 0, 0.1471], ["Si", "1c", 0.5, 0, 0.4454], ["Si", "1d", 0.5, 0.5, 0.6407]], "relaxed_in": "r²SCAN", "starting_structure": "a calculated one, made by putting other elements into a structure from the Materials Project or the Crystallography Open Database and relaxing it with the learned potential PET-OMat"}, "values": {"filled_shells": {"Sc 3d": {"electrons_per_atom": 2.1, "centre_eV": -2.08, "lower_mark_eV": -6.8, "upper_mark_eV": -0.4}, "Hf 5d": {"electrons_per_atom": 3.4, "centre_eV": -2.91, "lower_mark_eV": -7.8, "upper_mark_eV": -0.7}, "Ge 4s": {"electrons_per_atom": 1.4, "centre_eV": -8.76, "lower_mark_eV": -11.3, "upper_mark_eV": -3.6}, "Ge 4p": {"electrons_per_atom": 2.9, "centre_eV": -3.24, "lower_mark_eV": -7.6, "upper_mark_eV": -1.0}, "Si 3p": {"electrons_per_atom": 2.8, "centre_eV": -3.42, "lower_mark_eV": -8.3, "upper_mark_eV": -0.9}}, "states_at_the_fermi_level_per_eV_per_atom": 0.29, "mean_states_per_eV_per_atom_in_ranges_from_the_fermi_level": {"−1.5 to 0 eV": 0.49, "−0.3 to 0 eV": 0.34, "0 to 0.3 eV": 0.29, "0 to 1.5 eV": 0.27}, "shares_at_the_fermi_level_percent": {"Sc 3d": 38, "Si 3p": 37, "Hf 5d": 11, "Ge 4p": 5, "the rest": 9}, "states_at_the_fermi_level_per_eV_per_atom_of_its_element": {"Sc 3d": 0.45, "Hf 5d": 0.38, "Ge 4s": 0.013, "Ge 4p": 0.18, "Si 3p": 0.19}}, "ground_state": {"method": "r²SCAN", "program": "our DFT code", "energy_above_hull_meV_per_atom": 52, "magnetic_order": "none"}, "notes_on_the_results": {"notes": ["Within 1.5 eV of the Fermi level the density of states, per eV and atom and averaged over about 0.1 eV, is highest (0.64) at −1.20 eV. Within 1.5 eV of the Fermi level it is lowest (0.12) at +0.80 eV."]}, "run_times": {"this_property": ["Our DFT code, r²SCAN single point with density of states (12 atoms, 300 k-points, 1,620-point k-mesh for the density of states): 48 s on 16 vCPUs (AMD EPYC)."]}}